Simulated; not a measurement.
{"formula": "In2VO5", "space_group": "Cmcm", "property": "phonon spectrum", "method": {"name": "harmonic phonons by finite displacements in r²SCAN+U", "program": "Our DFT code for the forces and phonopy 4.13 for the interpolation, with our own scripts for the force constants and sums", "known_error": "In our tests of r²SCAN, 11 of 136 crystals with a measured structure had an imaginary mode, and in 7 crystals whose lowest mode was at 20i to 73i cm⁻¹, VASP's lay within 9 cm⁻¹ of it."}, "notes": ["The force constants are from frozen waves at 6 distinct wavevectors, on a superlattice that is at least 7 Å across.", "The LO–TO splitting is from Born charges and ε∞ found by perturbation theory in our DFT code with PBEsol+U, on the crystal as relaxed in PBEsol+U, with a U of 2.4 eV on V, so the longitudinal modes and the highest frequency are less sure than the rest.", "The zone's boundary is listed only where a wave doubles the cell.", "The dispersion's lines are in the reciprocal axes of the conventional cell, and run from Γ up to the wave that doubles the primitive cell. A point with * is interpolated, which is least sure for the lowest branches, and can make a real mode imaginary. At ζ = 0 the longitudinal modes have their shift for that direction. On a superlattice under 10 Å across, a low mode with * can be off by half or more, as one was in our test of HfVGe.", "A negative frequency is an imaginary one.", "Wavevectors q are in the reciprocal axes of the conventional cell. After ≡ comes the shortest equivalent one.", "The remaining notes are on the crystal's structure and ground state.", "r²SCAN+U can choose the wrong magnetic order, or give one to a crystal that really has none.", "A U can give moments to a compound with one d electron that really has none, as it does the metal SrVO₃, and VO₂, whose ions really pair."], "caution": "Some of these results are doubtful; see the notes after them.", "values": {"has_imaginary_modes": true, "most_imaginary_frequency_cm-1": -228, "most_imaginary_at": "q = (1, 0, 0) ≡ (0, 1, 0)", "highest_frequency_cm-1": 791, "optical_frequencies_at_gamma_cm-1": [-226, -217, 76, 93, 107, 115, 128, 133, 143, 150, 164, 166, 187, 200, 201, 204, 217, 249, 253, 270, 278, 305, 329, 369, 369, 389, 392, 400, 403, 414, 419, 443, 454, 506, 508, 511, 535, 638, 653, 672, 689, 707, 710, 763, 785], "frequencies_at_zone_boundary_cm-1": {"q = (1, 0, 0) ≡ (0, 1, 0)": [-228, -214, 44, 79, 89, 90, 112, 120, 126, 130, 150, 154, 161, 163, 176, 192, 196, 196, 206, 217, 230, 249, 249, 315, 324, 331, 357, 362, 367, 380, 395, 402, 416, 436, 439, 507, 514, 522, 526, 562, 625, 655, 673, 692, 708, 739, 763, 791], "q = (0, 0, 1/2)": [-222, -222, 49, 49, 55, 55, 98, 98, 122, 122, 131, 131, 163, 163, 170, 170, 203, 203, 232, 232, 261, 261, 274, 274, 319, 319, 369, 369, 387, 387, 415, 415, 427, 427, 463, 463, 507, 507, 534, 534, 661, 661, 700, 700, 725, 725, 778, 778], "q = (1, 0, 1/2) ≡ (0, 1, 1/2)": [-221, -221, 69, 69, 86, 86, 112, 112, 126, 126, 150, 150, 164, 164, 188, 188, 201, 201, 206, 206, 230, 230, 288, 288, 331, 331, 364, 364, 367, 367, 393, 393, 435, 435, 477, 477, 508, 508, 543, 543, 662, 662, 677, 677, 702, 702, 786, 786], "q = (1/2, 1/2, 1/2)": [32, 32, 99, 99, 118, 118, 144, 144, 156, 156, 169, 169, 215, 215, 244, 244, 258, 258, 276, 276, 283, 283, 307, 307, 332, 332, 343, 343, 365, 365, 409, 409, 421, 421, 484, 484, 499, 499, 552, 552, 651, 651, 689, 689, 710, 710, 759, 759], "q = (1/2, 1/2, 0)": [51, 54, 90, 92, 105, 114, 140, 146, 151, 166, 170, 172, 210, 229, 244, 244, 255, 260, 263, 268, 290, 298, 301, 316, 319, 336, 340, 345, 365, 365, 409, 415, 416, 422, 486, 486, 487, 504, 540, 586, 617, 668, 685, 688, 703, 730, 745, 766]}, "dispersion_cm-1": {"(ζ, 0, 0)": {"ζ = 0": [-217, 0, 0, 0, 76, 93, 107, 115, 116, 128, 133, 143, 150, 164, 166, 187, 200, 204, 217, 249, 253, 270, 277, 278, 305, 329, 369, 389, 392, 400, 403, 414, 419, 443, 454, 506, 508, 511, 535, 556, 638, 653, 689, 707, 710, 724, 763, 785], "ζ = 1/2*": [47, 55, 89, 91, 117, 123, 143, 146, 149, 150, 159, 180, 218, 226, 234, 244, 253, 262, 269, 270, 295, 295, 300, 315, 320, 336, 337, 346, 364, 364, 400, 416, 421, 425, 485, 486, 488, 504, 541, 584, 617, 667, 685, 688, 704, 730, 745, 766], "ζ = 1": [-228, -214, 44, 79, 89, 90, 112, 120, 126, 130, 150, 154, 161, 163, 176, 192, 196, 196, 206, 217, 230, 249, 249, 315, 324, 331, 357, 362, 367, 380, 395, 402, 416, 436, 439, 507, 514, 522, 526, 562, 625, 655, 673, 692, 708, 739, 763, 791]}, "(0, ζ, 0)": {"ζ = 0": [-226, -217, 0, 0, 0, 76, 93, 107, 115, 128, 133, 143, 150, 164, 166, 187, 200, 201, 204, 228, 249, 253, 270, 291, 305, 329, 369, 369, 389, 392, 400, 404, 414, 419, 443, 506, 508, 511, 533, 554, 638, 653, 672, 689, 707, 763, 772, 785], "ζ = 1/2*": [-228, -216, 32, 48, 91, 91, 103, 119, 121, 121, 132, 134, 163, 164, 173, 179, 199, 205, 205, 225, 234, 244, 278, 293, 316, 328, 365, 368, 370, 386, 400, 407, 416, 426, 441, 509, 510, 516, 532, 556, 631, 654, 673, 691, 707, 760, 763, 784], "ζ = 5/6*": [-228, -214, 43, 73, 90, 91, 113, 120, 125, 130, 144, 159, 161, 163, 165, 194, 196, 197, 206, 217, 229, 248, 256, 312, 325, 329, 359, 363, 367, 381, 396, 403, 416, 435, 439, 507, 514, 521, 527, 561, 626, 655, 673, 692, 708, 743, 762, 790], "ζ = 1": [-228, -214, 44, 79, 89, 90, 112, 120, 126, 130, 150, 154, 161, 163, 176, 192, 196, 196, 206, 217, 230, 249, 249, 315, 324, 331, 357, 362, 367, 380, 395, 402, 416, 436, 439, 507, 514, 522, 526, 562, 625, 655, 673, 692, 708, 739, 763, 791]}, "(0, 0, ζ)": {"ζ = 0": [-226, -217, 0, 0, 0, 80, 93, 107, 115, 128, 133, 143, 150, 164, 166, 200, 201, 204, 217, 243, 249, 253, 278, 281, 305, 329, 369, 369, 390, 392, 403, 414, 419, 443, 454, 463, 508, 511, 525, 535, 653, 672, 689, 707, 710, 736, 763, 785], "ζ = 1/4*": [-225, -218, 25, 28, 51, 71, 79, 110, 123, 129, 133, 135, 149, 163, 165, 191, 202, 204, 222, 239, 254, 258, 275, 279, 310, 326, 369, 369, 389, 389, 409, 415, 421, 436, 459, 463, 507, 510, 528, 536, 655, 668, 694, 705, 715, 733, 768, 784], "ζ = 1/2": [-222, -222, 49, 49, 55, 55, 98, 98, 122, 122, 131, 131, 163, 163, 170, 170, 203, 203, 232, 232, 261, 261, 274, 274, 319, 319, 369, 369, 387, 387, 415, 415, 427, 427, 463, 463, 507, 507, 534, 534, 661, 661, 700, 700, 725, 725, 778, 778]}}, "density_of_states": {"bin_width_cm-1": 40, "percent_of_modes": [1, 4, 7, 9, 8, 7, 8, 7, 7, 4, 8, 2, 7, 3, 1, 1, 4, 6, 2, 3], "percent_imaginary": 1.6}, "mean_frequency_cm-1": null, "zero_point_energy_meV_per_atom": null, "vibrational_entropy_J_per_K_mol_atoms": null, "isochoric_heat_capacity_J_per_K_mol_atoms": null}, "structure": {"cell": {"a": 3.791, "b": 10.731, "c": 10.344}, "sites": [["In", "8f", 0, 0.1393, 0.0665], ["V", "4c", 0, 0.8334, 0.25], ["O", "4c", 0, 0.2854, 0.25], ["O", "8f", 0, 0.0492, 0.6211], ["O", "8f", 0, 0.2926, 0.5933]], "relaxed_in": "r²SCAN+U (U = 1 eV on V)", "starting_structure": "a calculated one from the Alexandria database"}, "ground_state": {"method": "r²SCAN+U", "program": "our DFT code", "energy_above_hull_meV_per_atom": 92, "magnetic_order": "antiferromagnetic"}, "notes_on_the_results": {"notes": ["There are imaginary modes at 4 of the 6 wavevectors that were calculated. The lowest calculated mode is 228i cm⁻¹ at the zone-boundary point q = (1, 0, 0) ≡ (0, 1, 0). It has 77% of its kinetic energy on V and 20% on O, and moves the atoms mostly along a. V moves furthest. So the crystal would distort at 0 K, unless zero-point motion prevents it. Heat can make such a structure stable, which harmonic phonons can't show.", "The optical frequencies at Γ are without the shift of the longitudinal modes, which takes none above the highest.", "The sums over the modes don't count as values, since they need every mode to be real. With every imaginary mode, which is 1.6% of all, taken as a real one of the same size, the sums over the zone give a mean frequency of 348 cm⁻¹, a zero-point energy of 64.8 meV per atom, and at 298 K an entropy of 20.8 and a heat capacity of 19.3 J/(K·mol of atoms). The lowest gap in the spectrum runs from 586 to 615 cm⁻¹.", "The forces are those of its calculated antiferromagnetic order at 0 K.", "The remaining notes are on the crystal's structure and ground state.", "Another structure of this formula, one from the Materials Project in space group Pna2_1, lies 92 meV per atom below the crystal."]}, "run_times": {"this_property": ["Our DFT code, r²SCAN+U single point, 66 runs (spin-polarised): from 23 s (32 atoms, 64 k-points) to 2.6 min (64 atoms, 32 k-points) on 16 vCPUs (AMD EPYC), summing to 90 min.", "Our DFT code, PBEsol+U single point, 2 runs (32 atoms, 24 k-points, spin-polarised): 18 to 27 s each on 4 vCPUs (AMD EPYC).", "Our DFT code, PBEsol+U single point (32 atoms, 90 k-points, spin-polarised): 13 s on 16 vCPUs (AMD EPYC).", "Our DFT code, PBEsol+U search for the lowest filling of the orbitals (32 atoms, 6 k-points, spin-polarised, light settings): 1.7 min on 4 vCPUs (AMD EPYC).", "Our DFT code, PBEsol+U relaxation (32 atoms, 24 k-points, spin-polarised, 6 steps): 16 s on 16 vCPUs (AMD EPYC).", "Our DFT code, PBEsol+U single point with band energies, 3 runs (32 atoms, 90 k-points, spin-polarised): from 18 s (bands at 10 k-points) to 43 s (bands at 63 k-points) on 16 vCPUs (AMD EPYC), summing to 84 s.", "Our DFT code, PBEsol+U DFPT permittivity and Born charges with their ground state (32 atoms, 72 k-points, further k-points of its own for the field's response, spin-polarised): 2.5 min on 16 vCPUs (AMD EPYC).", "phonopy, phonon spectrum and thermal properties from given force constants (16 atoms): 5 s on 4 vCPUs (AMD EPYC).", "phonopy, phonon density of states from given force constants (16 atoms): 3 s on 4 vCPUs (AMD EPYC).", "phonopy, phonon dispersion from given force constants (16 atoms): 2 s on 4 vCPUs (AMD EPYC).", "Together these used 25 vCPU-hours."]}}